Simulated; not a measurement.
{"formula": "Li6Cr2O7", "space_group": "P-1", "property": "relaxed structure and formation energy", "method": {"name": "r²SCAN+U (U = 1 eV on Cr)", "program": "dft", "known_error": "On oxides and halides with a U in our tests, it missed measured formation enthalpies by 0.03 eV per atom and volumes by 1% on average. Its competing phases and elements may have used any of our builds. Put on one zero, their energies agreed within 0.13 meV per atom in nine of ten, but about one magnetic run in fifty ended in another state."}, "notes": ["A learned potential took the relaxation's first steps, and DFT finished it. No distortion of lower symmetry was looked for, except any that an order of spins or orbitals brings, so the crystal may be unstable against one.", "The hull is built from a list of measured and predicted phases of these elements, in the same method. Most of those were relaxed by a learned potential and then loosely by DFT, which in a few left the potential's cell as it was.", "The energies of the metals with a U, and of O₂, F₂ and Cl₂, each have a shift that is fitted to measured formation enthalpies.", "A label such as Li1 counts that element's sites, in the structure's order.", "The formation energy is relative to bcc Li, Cr's fitted energy and O₂'s fitted energy.", "Its gap is called direct or indirect in the zone of the magnetic cell, which is twice as large as the crystal's primitive cell and folds its bands.", "In our tests on oxides, the gap in r²SCAN with a U missed measured ones by 0.5 eV on average, and was about as often too wide as too narrow.", "r²SCAN+U can choose the wrong magnetic order, or give one to a crystal that really has none."], "caution": "Some of these results are doubtful; see the notes after them.", "structure": {"cell": {"a": 5.002, "b": 4.917, "c": 5.667, "alpha": 73.35, "beta": 89.04, "gamma": 79.32}, "sites": [["Li", "2i", 0.1321, 0.2685, 0.1591], ["Li", "2i", 0.1439, 0.295, 0.6948], ["Li", "2i", 0.4242, 0.7458, 0.5635], ["Cr", "2i", 0.3547, 0.7468, 0.0772], ["O", "1a", 0, 0, 0], ["O", "2i", 0.2393, 0.5312, 0.3558], ["O", "2i", 0.2802, 0.529, 0.873], ["O", "2i", 0.5049, 1.0069, 0.7713]], "relaxed_in": "r²SCAN+U (U = 1 eV on Cr)", "before_relaxation": {"source": "a calculated one from the Open Quantum Materials Database", "space_group": "P-1", "cell": {"a": 4.971, "b": 4.997, "c": 5.72, "alpha": 72.54, "beta": 88.39, "gamma": 78.66}, "sites": [["Li", "2i", 0.1287, 0.2738, 0.1689], ["Li", "2i", 0.1404, 0.2918, 0.6923], ["Li", "2i", 0.4187, 0.7396, 0.5613], ["Cr", "2i", 0.3655, 0.752, 0.0698], ["O", "1a", 0, 0, 0], ["O", "2i", 0.2402, 0.5346, 0.358], ["O", "2i", 0.2803, 0.5078, 0.8789], ["O", "2i", 0.4986, 0.9977, 0.7676]]}}, "values": {"formation_energy_eV_per_atom": -2.183, "energy_above_hull_meV_per_atom": 25, "band_gap_eV": 1.02, "gap_is_direct": false, "least_direct_gap_eV": 1.09, "density_g_per_cm3": 3.26, "volume_Å3_per_atom": 8.74, "magnetic_order": "antiferromagnetic", "kind_of_order_is_decided_in_this_method": true, "net_moment_μB_per_formula_unit": 0.0, "dimensions_of_bonding": 3, "is_polar": false, "nearest_neighbours_Å": {"Cr–O": 1.79, "Li–O": 1.93}, "neighbours": {"Li1, Li2 and Li3": "5 O at 1.93 to 2.13 Å [LiO₅ square pyramid]", "Cr": "6 O at 1.79 to 2.06 Å [CrO₆ octahedron, uneven bonds, angles 81 to 97°]", "O1": "2 Cr at 1.95 Å and 4 Li (2 at 2.00 and 2 at 2.13 Å)", "O2": "1 Cr at 1.79 Å and 5 Li at 1.93 to 2.11 Å", "O3 and O4": "2 Cr at 1.87 to 2.06 Å and 4 Li at 1.95 to 2.10 Å"}, "shortest_distances_of_other_pairs_Å": {"Li–Li": 2.6, "Li–Cr": 2.7, "Cr–Cr": 2.94}, "lowest_mixture_of_other_formulas": [{"formula": "Li3CrO4", "space_group": "Pmn2_1", "share_of_atoms": 0.533, "formation_energy_eV_per_atom": -2.174, "structure_is_from": "the Materials Project"}, {"formula": "LiCrO2", "space_group": "R-3m", "share_of_atoms": 0.267, "formation_energy_eV_per_atom": -2.41, "structure_is_from": "the Materials Project"}, {"formula": "Li2O", "space_group": "Fm-3m", "share_of_atoms": 0.2, "formation_energy_eV_per_atom": -2.031, "structure_is_from": "the Materials Project"}], "energy_above_that_mixture_meV_per_atom": 25}, "notes_on_the_results": {"notes": ["Through its 5 O, Li1 shares edges with 4 Li and 4 Cr, and corners with 8 Li (Li–O–Li 97 to 180°) and 1 Cr. Through their 5 O, Li2 and Li3 each share edges with 5 Li and 3 Cr, and corners with 7 Li (Li–O–Li 97 to 180°) and 2 Cr. Through its 6 O, Cr shares edges with 10 Li and 2 Cr, and corners with 5 Li and 1 Cr (Cr–O–Cr 180°).", "Another structure of this formula, one from the Materials Project in space group P2_1/c, lies 17 meV per atom above the crystal.", "The relaxed crystal is itself among the listed phases, one from OQMD.", "Occupations of the d shells' natural orbitals, out of 1 for each spin, with U = 1 eV on Cr: Cr, majority 0.98 × 2, 0.43, 0.35 × 2 and minority 0.34, 0.30, 0.22, 0.17, 0.16.", "The electrons with a U may settle in several states, and this is the lowest that a search found in this cell."]}, "run_times": {"relaxation_and_ground_state": ["The learned potential PET-OMat, first guess at the structure, which DFT may not use (15 atoms): 8 s on 4 vCPUs (AMD EPYC).", "r²SCAN+U single point, 3 runs (15 atoms): from 12 s (100 k-points, light settings) to 31 s (75 k-points, spin-polarised) on 4 vCPUs (Intel Xeon), summing to 62 s.", "r²SCAN+U single point, 26 runs (spin-polarised): from 6 s (30 atoms, 60 k-points, light settings) to 44 s (15 atoms, 320 k-points) on 16 vCPUs, summing to 6.8 min.", "r²SCAN+U search for the lowest filling of the orbitals, 2 runs (spin-polarised, light settings): 22 s (30 atoms, 12 k-points) and 95 s (15 atoms, 18 k-points) on 4 vCPUs (Intel Xeon).", "r²SCAN+U relaxation, 2 runs (spin-polarised, 7 steps): 25 s (30 atoms, 36 k-points) and 43 s (15 atoms, 144 k-points) on 16 vCPUs (Intel Xeon).", "r²SCAN+U single point with band energies, 2 runs (30 atoms, 168 k-points, spin-polarised): 24 s (bands at 60 k-points) and 77 s (bands at 158 k-points) on 16 vCPUs (Intel Xeon).", "Together these used 2.8 vCPU-hours."]}}